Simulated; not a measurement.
{"formula": "La6CoSn2S14", "space_group": "P3", "property": "electric field gradients and quadrupole couplings", "method": {"name": "r²SCAN", "program": "dft", "known_error": "In our tests on 74 crystals, none a known magnet or with a U, 83 quadrupole couplings lay typically 10% from the measured ones, but small ones can be far off, and in four salts with nearly degenerate d orbitals Fe's Mössbauer splittings were mostly 1.6 to 3 times too large."}, "notes": ["The gradients are for atoms at rest. Vzz is the tensor's principal value of largest size. A coupling is the size of eQVzz/h, for the isotope's tabulated quadrupole moment Q (Stone, IAEA, INDC(NDS)-0833, 2021). A site's number counts its element's sites in the structure's order.", "Spin–orbit coupling is left out, which can move the gradients at and beside Sn. In our tests it moved some heavy elements' by next to nothing, and Bi's in Bi₂Se₃ by over half.", "The gradients are those of the magnetic state, whose order, uneven filling of the orbitals or slight distortion can give a site a gradient or an asymmetry that the structure's symmetry forbids. Where it makes a site's atoms differ, the largest is given. An NQR line leaves out the hyperfine field of that order, which would split it.", "The remaining notes are on the crystal's structure and ground state.", "r²SCAN can choose the wrong magnetic order, or give one to a crystal that really has none."], "caution": "Some of these results are doubtful; see the notes after them.", "structure": {"cell": {"a": 10.321, "c": 6.061}, "sites": [["La", "3d", 0.1334, 0.3561, 0], ["La", "3d", 0.3547, 0.2197, 0.5015], ["Co", "1a", 0, 0, 0.7809], ["Sn", "1b", "1/3", "2/3", 0.4277], ["Sn", "1c", "2/3", "1/3", 0.9226], ["S", "1b", "1/3", "2/3", 0.8155], ["S", "1c", "2/3", "1/3", 0.3107], ["S", "3d", 0.0935, 0.2397, 0.5509], ["S", "3d", 0.0911, 0.5768, 0.2638], ["S", "3d", 0.2421, 0.1507, 0.0113], ["S", "3d", 0.5173, 0.091, 0.7582]], "relaxed_in": "r²SCAN", "starting_structure": "a guess, made by putting other elements into a known structure and scaling its cell"}, "values": {"sites": {"La1": {"Vzz_1e21_V_per_m2": 10.3, "asymmetry": 0.99, "isotope": "139La", "quadrupole_coupling_size_MHz": 51.3, "highest_NQR_line_MHz": 9.85}, "La2": {"Vzz_1e21_V_per_m2": 9.51, "asymmetry": 0.81, "isotope": "139La", "quadrupole_coupling_size_MHz": 47.4, "highest_NQR_line_MHz": 9.45}, "Co": {"Vzz_1e21_V_per_m2": 10.6, "asymmetry": 0.0, "Vzz_axis": "along c", "isotope": "59Co", "quadrupole_coupling_size_MHz": 107, "highest_NQR_line_MHz": 23.0}, "Sn1": {"Vzz_1e21_V_per_m2": -3.78, "asymmetry": 0.0}, "Sn2": {"Vzz_1e21_V_per_m2": -3.46, "asymmetry": 0.0}, "S1": {"Vzz_1e21_V_per_m2": 13.0, "asymmetry": 0.0, "isotope": "33S", "quadrupole_coupling_size_MHz": 21.9, "highest_NQR_line_MHz": 10.9}, "S2": {"Vzz_1e21_V_per_m2": 12.9, "asymmetry": 0.0, "isotope": "33S", "quadrupole_coupling_size_MHz": 21.6, "highest_NQR_line_MHz": 10.8}, "S3": {"Vzz_1e21_V_per_m2": 4.56, "asymmetry": 0.44, "isotope": "33S", "quadrupole_coupling_size_MHz": 7.65, "highest_NQR_line_MHz": 3.95}, "S4": {"Vzz_1e21_V_per_m2": 12.6, "asymmetry": 0.14, "isotope": "33S", "quadrupole_coupling_size_MHz": 21.2, "highest_NQR_line_MHz": 10.6}, "S5": {"Vzz_1e21_V_per_m2": 4.96, "asymmetry": 0.23, "isotope": "33S", "quadrupole_coupling_size_MHz": 8.33, "highest_NQR_line_MHz": 4.2}, "S6": {"Vzz_1e21_V_per_m2": 12.8, "asymmetry": 0.1, "isotope": "33S", "quadrupole_coupling_size_MHz": 21.4, "highest_NQR_line_MHz": 10.7}}}, "ground_state": {"method": "r²SCAN", "program": "dft", "energy_above_hull_meV_per_atom": 11, "magnetic_order": "ferromagnetic", "kind_of_order_is_decided_in_this_method": false}, "notes_on_the_results": {"notes": ["By Löwdin's projections, Co's d orbitals hold 7.40 electrons, and dxy + dx²−y² − (dxz + dyz)/2 − dz² is +0.40, with z along the axis of Vzz. These counts move charge from anions to cations, so they compare only between sites with like neighbours, and to about 0.03 electron. A positive imbalance makes Vzz more positive, but uneven p orbitals, which aren't counted, often outweigh it.", "Where the asymmetry is near 1, Vzz's sign and axis say little.", "The remaining notes are on the crystal's structure and ground state.", "The magnetic order is undecided, since the lowest states are too close to rank with confidence.", "Without a U, the gap in r²SCAN of a compound with moments on an open d shell can be several times too narrow."]}, "run_times": {"this_property": ["r²SCAN single point with electric field gradients (23 atoms, 72 k-points, spin-polarised): 60 s on 16 vCPUs (Intel Xeon).", "r²SCAN single point (23 atoms, 72 k-points, spin-polarised): 1.7 min on 16 vCPUs (Intel Xeon).", "Together these used 43 vCPU-minutes."]}}